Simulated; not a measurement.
{"formula": "Co(BC4N4)2·2H2O", "space_group": "C2", "property": "band gap and magnetic moments under pressure", "method": {"name": "r²SCAN+rVV10, from cells of slightly less and more volume with the shape and atoms relaxed, at 0 K", "program": "dft", "known_error": "In our tests of r²SCAN on nine mostly stiff crystals without moments, the gap's dE/d ln V was on average 1.0 eV from the measured one and its dE/dP 7 meV per GPa, though a soft crystal's error per GPa can be many times that, and those tests say nothing of a magnet's slopes."}, "notes": ["The remaining notes are on the crystal's structure and ground state.", "Without a U, the gap in r²SCAN+rVV10 of a compound with moments on an open d shell can be several times too narrow.", "r²SCAN+rVV10 can choose the wrong magnetic order, or give one to a crystal that really has none."], "caution": "Some of these results are doubtful; see the notes after them.", "values": {"gap_slope_with_pressure_meV_per_GPa": -16.8, "gap_slope_with_log_volume_eV": 0.37, "least_direct_gap_slope_with_log_volume_eV": 0.44, "log_moment_slope_with_log_volume": -0.01, "hydrostatic_bulk_modulus_GPa": 21.8}, "structure": {"cell": {"a": 15.045, "b": 12.2, "c": 9.134, "beta": 127.35}, "sites": [["Co", "4c", 0.2484, 0, 0.3772], ["B", "2a", 0, 0.714, 0], ["B", "2b", 0, 0.7811, 0.5], ["B", "4c", 0.0376, 0.251, 0.7837], ["C", "4c", 0.0423, 0.1592, 0.2323], ["C", "4c", 0.0428, 0.3422, 0.3624], ["C", "4c", 0.052, 0.6406, 0.9266], ["C", "4c", 0.0543, 0.8535, 0.6787], ["C", "4c", 0.093, 0.7034, 0.5256], ["C", "4c", 0.0938, 0.7931, 0.1566], ["C", "4c", 0.1107, 0.3026, 0.9833], ["C", "4c", 0.113, 0.198, 0.7358], ["O", "4c", 0.2384, 0.0157, 0.1404], ["O", "4c", 0.2472, 0.9945, 0.5963], ["N", "4c", 0.0917, 0.5892, 0.8743], ["N", "4c", 0.096, 0.9025, 0.8132], ["N", "4c", 0.1066, 0.0961, 0.2559], ["N", "4c", 0.1082, 0.4039, 0.4695], ["N", "4c", 0.1574, 0.6421, 0.5445], ["N", "4c", 0.1574, 0.8573, 0.26], ["N", "4c", 0.1608, 0.3412, 0.1277], ["N", "4c", 0.1649, 0.1562, 0.6973], ["H", "4c", 0.1897, 0.9705, 0.0302], ["H", "4c", 0.1984, 0.5392, 0.8568], ["H", "4c", 0.2209, 0.0544, 0.6327], ["H", "4c", 0.2212, 0.4365, 0.3102]], "relaxed_in": "r²SCAN+rVV10", "starting_structure": "a calculated one from the Open Quantum Materials Database"}, "ground_state": {"method": "r²SCAN+rVV10", "program": "dft", "energy_above_hull_meV_per_atom": 466, "band_gap_eV": 1.62, "magnetic_order": "ferromagnetic", "kind_of_order_is_decided_in_this_method": false}, "notes_on_the_results": {"notes": ["With 2% less and more volume (steps of 0.02 in ln V), and the shape and atoms relaxed, in the same magnetic order, the pressure changes by +0.46 and −0.41 GPa, which is a bulk modulus of 21.8 GPa. Each 1% of volume changes a by 0.35%, b by 0.52% and c by 0.11%, and the angles too.", "The r²SCAN+rVV10 gap changes by −6 meV when squeezed and by +8 meV when stretched, so dE/d ln V is 0.37 eV and dE/dP is −16.8 meV per GPa.", "The least direct gap changes by −8 meV when squeezed and by +10 meV when stretched, so its dE/d ln V is 0.44 eV and its dE/dP is −20.1 meV per GPa.", "The integral of the spin density's size, which is 0.13 μB per atom, changes by +0.02% when squeezed and by −0.02% when stretched, so d ln m/d ln V is −0.01. The net moment doesn't change.", "Its elastic constants didn't settle whether the structure is mechanically stable, and these results are for it with its symmetry kept.", "A slope of under 1 eV in the volume is within the method's error, so even its sign is unsure.", "The remaining notes are on the crystal's structure and ground state.", "The crystal's relaxation began in space group I-42d with 50 atoms in the primitive cell, and didn't keep that symmetry.", "The magnetic order is undecided, since the lowest states are too close to rank with confidence."]}, "run_times": {"this_property": ["r²SCAN+rVV10 relaxation in a fixed cell, 9 runs (100 atoms, 30 k-points, spin-polarised): from 3.9 min (6 steps) to 13 min (7 steps) on 16 vCPUs, summing to 83 min.", "r²SCAN+rVV10 single point, 3 runs (50 atoms, 60 k-points, spin-polarised): 37 to 38 s each on 16 vCPUs (AMD EPYC), summing to 1.9 min.", "r²SCAN+rVV10 single point with band energies, 3 runs (50 atoms, 60 k-points, bands at 28 k-points, spin-polarised): 89 s to 2.9 min each on 16 vCPUs (Intel Xeon), summing to 6.3 min.", "Together these used 24 vCPU-hours."]}}